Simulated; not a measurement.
{"material": "amorphous La₀.₇Si₀.₃O₁.₆₅ on Si", "family": "amorphous insulators on silicon, germanium and other cubic channels", "design": {"channel": "Si", "host": "La", "guest": "Si", "share": 0.3, "nitrogen": 0}, "what": "one periodic stack of amorphous La₀.₇Si₀.₃O₁.₆₅ and Si(001), with two interfaces", "formula": "La28O82Si100", "method": "A stack is periodic, with two abrupt interfaces on Si(001), and has no native oxide, interlayer, hydrogen or fixed charge. The insulator has just enough extra anions to take the electrons of the faces' cut bonds. The insulator was melted and quenched between the faces by the learned potential PET-MAD, with every mass set to 25 u, under restraints that keep the channel whole, its back bonds free of anions, the anions apart and the film unpolarised. Then r²SCAN relaxed it for up to about eight steps at one k-point, with the channel's inner planes held, and lined up the two sides by the potentials at their atoms. The insulator's edges are medians over 6 cells of the glass alone, which PET-MAD quenched and r²SCAN relaxed. They are from PBE0 with 1/ε∞ of exact exchange, in one snapshot of PET-MAD's zero-point and 300 K vibrations. The channel's edges are HSE06's at r²SCAN's lattice, with the valence edge raised as spin–orbit coupling raises r²SCAN's. The code is our DFT code, but for the channel's lattice and spin–orbit shift and the glass's ε∞, which are VASP's.", "check_against_measurements": {"summary": "This method failed its check, against internal photoemission from one group on 12 channels and photoemission from seven groups on silicon. Between channels, a change in the insulator's conduction edge over the channel's valence edge was 0.68 eV off (root mean square), where 0.5 was allowed and predicting no change gives 0.70. A change of insulator was 0.69 eV off for electrons, against 0.64, and 0.87 for holes, against 0.92. Without silica, both were about twice as far off as predicting no change. Against internal photoemission, the conduction edges of insulators other than silica lay 0.5 eV too low on silicon, on average, and 0.5 eV too high on germanium. Barriers for holes were 0.7 eV too high on average, and Al₂O₃'s and HfO₂'s on silicon 0.9 to 2.3 eV too high. Nine of the alloy channels weren't compared, SiGe among them. The channel's gap, which the barrier for electrons subtracts, is unchecked, as are the density, the permittivity and the bonds.", "properties": {}}, "caveats": ["The potential feels no long-range field, and it sets where the ions near the interface end up, and so the interface's dipole. Melting eight pairs again in r²SCAN moved their mean barriers by up to 0.7 eV, and the standard errors leave that out.", "A stack has a gap if r²SCAN gives it over 0.3 eV at its one k-point. The others are averaged in, and the mean is unsound if they are the majority.", "By our own rule, a cell is partly crystallised if its cations' strongest Bragg peak is over half a perfect crystal's. Glassy ones have 0.15 to 0.4 of it, and some lie between.", "The hybrid's gaps of these glasses can miss those of real films by about 2 eV either way. Silica's is 9.9 eV against a measured 8.9 (Afanas'ev and Stesmans, 2000)."], "against_photoemission": "This very pair wasn't compared. In the check's AlLaO₃ on Si, the insulator's conduction edge over the channel's valence edge is within 0.1 eV of one group's measured value, and the barrier for holes is 0.36 eV above what follows from that group's gap of the insulator. In the check's LaLuO₃ on Si, the insulator's conduction edge over the channel's valence edge is 0.12 eV below one group's measured value, and the barrier for holes is 0.21 eV above what follows from that group's gap of the insulator. In the check's LaScO₃ on Si, the insulator's conduction edge over the channel's valence edge is 0.18 eV below one group's measured value, and the barrier for holes is within 0.1 eV of what follows from that group's gap of the insulator. This design may miss by another amount.", "this_stack": {"electron_barrier_ev": 2.605, "hole_barrier_ev": 2.309, "r2scan_gap_at_one_k_point_ev": 1.278}, "mean_of_all_stacks": {"electron_barrier_ev": 2.28, "hole_barrier_ev": 2.641, "percent_with_a_gap": 90.0}, "partly_crystallised": false, "strongest_bragg_peak_of_the_cations": 0.274, "mean_atom_of_the_channel_faces": {"bonds_to_insulator_anions": 2.0, "bonds_to_insulator_cations": 0.0, "bonds_along_the_face": 0.0, "share_with_under_four_bonds": 0.0}, "largest_force_left_ev_angstrom": 0.055, "quench_ps": 13.8, "structure_from_learned_potential": {"lattice_angstrom": [[10.88, 0.0, 0.0], [0.0, 10.88, 0.0], [0.0, 0.0, 31.172]], "sites_fractional": [["Si", 0.9781, 0.9883, 0.434], ["Si", 0.2739, 0.2525, 0.4379], ["Si", 0.9793, 0.4773, 0.4367], ["Si", 0.2584, 0.7692, 0.4327], ["Si", 0.4727, 0.9654, 0.4358], ["Si", 0.7696, 0.2766, 0.4345], ["Si", 0.4728, 0.4767, 0.4391], ["Si", 0.7716, 0.7759, 0.4348], ["Si", 0.1265, 0.3673, 0.3965], ["Si", 0.3798, 0.1198, 0.3921], ["Si", 0.1197, 0.8786, 0.391], ["Si", 0.3703, 0.6209, 0.3948], ["Si", 0.6226, 0.382, 0.3939], ["Si", 0.8735, 0.1314, 0.3914], ["Si", 0.6192, 0.8674, 0.3926], ["Si", 0.8772, 0.626, 0.394], ["Si", 0.0029, 0.2508, 0.349], ["Si", 0.2492, 0.0013, 0.3486], ["Si", 0.9996, 0.7482, 0.3486], ["Si", 0.246, 0.4966, 0.3507], ["Si", 0.5032, 0.2502, 0.3495], ["Si", 0.7457, 0.0002, 0.3498], ["Si", 0.4966, 0.7431, 0.3493], ["Si", 0.7491, 0.5039, 0.3498], ["Si", 0.125, 0.125, 0.3054], ["Si", 0.375, 0.375, 0.3054], ["Si", 0.125, 0.625, 0.3054], ["Si", 0.375, 0.875, 0.3054], ["Si", 0.625, 0.125, 0.3054], ["Si", 0.875, 0.375, 0.3054], ["Si", 0.625, 0.625, 0.3054], ["Si", 0.875, 0.875, 0.3054], ["Si", 0.0, 0.0, 0.2618], ["Si", 0.25, 0.25, 0.2618], ["Si", 0.0, 0.5, 0.2618], ["Si", 0.25, 0.75, 0.2618], ["Si", 0.5, 0.0, 0.2618], ["Si", 0.75, 0.25, 0.2618], ["Si", 0.5, 0.5, 0.2618], ["Si", 0.75, 0.75, 0.2618], ["Si", 0.125, 0.375, 0.2181], ["Si", 0.375, 0.125, 0.2181], ["Si", 0.125, 0.875, 0.2181], ["Si", 0.375, 0.625, 0.2181], ["Si", 0.625, 0.375, 0.2181], ["Si", 0.875, 0.125, 0.2181], ["Si", 0.625, 0.875, 0.2181], ["Si", 0.875, 0.625, 0.2181], ["Si", 0.0, 0.25, 0.1745], ["Si", 0.25, 0.0, 0.1745], ["Si", 0.0, 0.75, 0.1745], ["Si", 0.25, 0.5, 0.1745], ["Si", 0.5, 0.25, 0.1745], ["Si", 0.75, 0.0, 0.1745], ["Si", 0.5, 0.75, 0.1745], ["Si", 0.75, 0.5, 0.1745], ["Si", 0.125, 0.125, 0.1309], ["Si", 0.375, 0.375, 0.1309], ["Si", 0.125, 0.625, 0.1309], ["Si", 0.375, 0.875, 0.1309], ["Si", 0.625, 0.125, 0.1309], ["Si", 0.875, 0.375, 0.1309], ["Si", 0.625, 0.625, 0.1309], ["Si", 0.875, 0.875, 0.1309], ["Si", 0.0029, 0.999, 0.0869], ["Si", 0.2547, 0.2472, 0.0856], ["Si", 0.0018, 0.5014, 0.0885], ["Si", 0.2557, 0.7462, 0.0881], ["Si", 0.5028, 0.9983, 0.0858], ["Si", 0.7551, 0.2459, 0.0873], ["Si", 0.505, 0.4953, 0.0858], ["Si", 0.7527, 0.7481, 0.0864], ["Si", 0.134, 0.3851, 0.0457], ["Si", 0.3816, 0.1249, 0.0398], ["Si", 0.1337, 0.8754, 0.0453], ["Si", 0.3858, 0.6275, 0.0433], ["Si", 0.6327, 0.3672, 0.0423], ["Si", 0.8847, 0.1258, 0.042], ["Si", 0.633, 0.873, 0.0417], ["Si", 0.8803, 0.6238, 0.043], ["Si", 0.9986, 0.2764, 0.0035], ["Si", 0.2818, 0.9684, 0.0007], ["Si", 0.0261, 0.7377, 0.0022], ["Si", 0.2377, 0.5295, 0.0016], ["Si", 0.5321, 0.2243, 0.9965], ["Si", 0.7407, 0.0185, 0.9989], ["Si", 0.4934, 0.763, 0.9969], ["Si", 0.7822, 0.47, 0.0011], ["O", 0.0226, 0.0357, 0.4807], ["O", 0.3005, 0.4149, 0.6674], ["O", 0.8321, 0.6337, 0.5568], ["La", 0.0051, 0.0022, 0.9247], ["O", 0.2427, 0.2755, 0.8952], ["O", 0.0049, 0.2037, 0.8893], ["Si", 0.0024, 0.1951, 0.6053], ["La", 0.2768, 0.5187, 0.785], ["O", 0.3897, 0.8703, 0.9891], ["La", 0.2023, 0.0061, 0.5283], ["Si", 0.8305, 0.7479, 0.5257], ["O", 0.8822, 0.6397, 0.8816], ["La", 0.6267, 0.0578, 0.8909], ["La", 0.3081, 0.2593, 0.6124], ["O", 0.1311, 0.1169, 0.7961], ["O", 0.1907, 0.9849, 0.8709], ["O", 0.8249, 0.4769, 0.7569], ["La", 0.6318, 0.3921, 0.8118], ["Si", 0.3107, 0.567, 0.668], ["La", 0.9147, 0.9244, 0.6301], ["O", 0.6372, 0.1145, 0.5557], ["O", 0.2926, 0.5561, 0.8595], ["O", 0.3132, 0.8007, 0.5605], ["La", 0.3243, 0.1661, 0.8338], ["O", 0.3177, 0.2921, 0.7591], ["La", 0.6706, 0.6525, 0.6267], ["O", 0.7102, 0.2146, 0.4768], ["O", 0.0533, 0.4283, 0.9126], ["O", 0.8584, 0.8977, 0.4429], ["O", 0.122, 0.8718, 0.6543], ["O", 0.3519, 0.7442, 0.7922], ["Si", 0.6054, 0.0536, 0.7768], ["O", 0.7915, 0.971, 0.9523], ["La", 0.6819, 0.2742, 0.6136], ["O", 0.3602, 0.8679, 0.6841], ["O", 0.4942, 0.2748, 0.9506], ["O", 0.0781, 0.447, 0.7695], ["O", 0.5862, 0.8568, 0.6173], ["O", 0.4907, 0.2323, 0.6488], ["O", 0.2251, 0.986, 0.9515], ["O", 0.3792, 0.3602, 0.4502], ["O", 0.8924, 0.9125, 0.7006], ["O", 0.2988, 0.79, 0.9008], ["O", 0.8758, 0.3755, 0.451], ["O", 0.7195, 0.3537, 0.6931], ["Si", 0.7931, 0.4819, 0.7041], ["Si", 0.2677, 0.6631, 0.572], ["La", 0.8183, 0.7968, 0.82], ["O", 0.8861, 0.3646, 0.9842], ["O", 0.6704, 0.8435, 0.8781], ["O", 0.0829, 0.2265, 0.9629], ["Si", 0.293, 0.9375, 0.9055], ["O", 0.1797, 0.9763, 0.7275], ["La", 0.0127, 0.7192, 0.7053], ["O", 0.1246, 0.6404, 0.553], ["O", 0.4604, 0.3176, 0.8433], ["O", 0.7308, 0.2298, 0.8665], ["O", 0.9379, 0.2571, 0.7538], ["O", 0.7373, 0.7303, 0.4836], ["O", 0.3568, 0.8729, 0.4509], ["O", 0.9742, 0.1492, 0.6539], ["La", 0.8279, 0.0885, 0.5245], ["La", 0.8387, 0.4256, 0.8956], ["O", 0.5112, 0.3874, 0.5592], ["O", 0.096, 0.3107, 0.6037], ["La", 0.8103, 0.1107, 0.7125], ["O", 0.1921, 0.7212, 0.4769], ["O", 0.896, 0.3773, 0.8245], ["O", 0.9296, 0.5018, 0.6834], ["O", 0.5462, 0.7142, 0.9521], ["La", 0.4322, 0.4273, 0.9055], ["O", 0.9717, 0.7645, 0.5057], ["Si", 0.0792, 0.6625, 0.5038], ["O", 0.0182, 0.772, 0.7812], ["Si", 0.1068, 0.2892, 0.9137], ["O", 0.2704, 0.0824, 0.6599], ["O", 0.2523, 0.6202, 0.6219], ["O", 0.7879, 0.8778, 0.5475], ["Si", 0.9417, 0.3966, 0.7754], ["O", 0.7055, 0.6022, 0.6998], ["O", 0.0495, 0.0735, 0.5767], ["La", 0.4928, 0.724, 0.8549], ["O", 0.3626, 0.1014, 0.5603], ["O", 0.5571, 0.6438, 0.5587], ["O", 0.4585, 0.5914, 0.6714], ["O", 0.2335, 0.6209, 0.7085], ["O", 0.6325, 0.1148, 0.9828], ["La", 0.7621, 0.7379, 0.9341], ["O", 0.1286, 0.6323, 0.9882], ["La", 0.9583, 0.5184, 0.6065], ["Si", 0.4883, 0.5251, 0.5393], ["O", 0.877, 0.2322, 0.5788], ["O", 0.905, 0.7148, 0.6373], ["O", 0.2797, 0.4986, 0.9533], ["O", 0.7494, 0.0195, 0.791], ["O", 0.3411, 0.5539, 0.5463], ["O", 0.9189, 0.9564, 0.8623], ["O", 0.5138, 0.0418, 0.8175], ["La", 0.5037, 0.7275, 0.7372], ["O", 0.2589, 0.1785, 0.4826], ["O", 0.7175, 0.0824, 0.6508], ["O", 0.0346, 0.5358, 0.4816], ["O", 0.9869, 0.7902, 0.9551], ["O", 0.7383, 0.524, 0.9554], ["La", 0.4994, 0.2057, 0.5107], ["O", 0.6265, 0.7369, 0.7968], ["O", 0.6121, 0.1966, 0.7585], ["O", 0.7612, 0.467, 0.6143], ["O", 0.5263, 0.0032, 0.4823], ["O", 0.6044, 0.5266, 0.8675], ["O", 0.4879, 0.5072, 0.7654], ["La", 0.1518, 0.2035, 0.7292], ["La", 0.1786, 0.8902, 0.7955], ["La", 0.145, 0.6247, 0.9051], ["O", 0.5173, 0.5187, 0.4868], ["La", 0.4892, 0.3585, 0.7112], ["O", 0.5748, 0.9673, 0.7348], ["Si", 0.2317, 0.9435, 0.6792], ["La", 0.5374, 0.871, 0.55], ["O", 0.4188, 0.0101, 0.8973], ["La", 0.5111, 0.0111, 0.6625], ["La", 0.9139, 0.1454, 0.8247]]}, "structure_after_r2scan": {"lattice_angstrom": [[10.88, 0.0, 0.0], [0.0, 10.88, 0.0], [0.0, 0.0, 31.172]], "sites_fractional": [["Si", 0.9739, 0.9902, 0.4339], ["Si", 0.2705, 0.2519, 0.4372], ["Si", 0.9765, 0.4761, 0.4361], ["Si", 0.257, 0.7706, 0.4323], ["Si", 0.4713, 0.9661, 0.435], ["Si", 0.766, 0.2778, 0.4338], ["Si", 0.4693, 0.4753, 0.4383], ["Si", 0.7665, 0.7791, 0.4347], ["Si", 0.1236, 0.3673, 0.396], ["Si", 0.3776, 0.1206, 0.3916], ["Si", 0.1176, 0.8806, 0.3914], ["Si", 0.3679, 0.6212, 0.3945], ["Si", 0.6204, 0.3833, 0.3933], ["Si", 0.8708, 0.1326, 0.3909], ["Si", 0.616, 0.8679, 0.3915], ["Si", 0.8747, 0.6276, 0.3948], ["Si", 0.0015, 0.2502, 0.3485], ["Si", 0.2485, 0.0005, 0.3483], ["Si", 0.9989, 0.7481, 0.3488], ["Si", 0.2448, 0.4956, 0.3502], ["Si", 0.5024, 0.2499, 0.3491], ["Si", 0.7455, 0.9997, 0.3494], ["Si", 0.495, 0.7421, 0.3486], ["Si", 0.7492, 0.5043, 0.3496], ["Si", 0.125, 0.125, 0.3054], ["Si", 0.375, 0.375, 0.3054], ["Si", 0.125, 0.625, 0.3054], ["Si", 0.375, 0.875, 0.3054], ["Si", 0.625, 0.125, 0.3054], ["Si", 0.875, 0.375, 0.3054], ["Si", 0.625, 0.625, 0.3054], ["Si", 0.875, 0.875, 0.3054], ["Si", 0.0, 0.0, 0.2618], ["Si", 0.25, 0.25, 0.2618], ["Si", 0.0, 0.5, 0.2618], ["Si", 0.25, 0.75, 0.2618], ["Si", 0.5, 0.0, 0.2618], ["Si", 0.75, 0.25, 0.2618], ["Si", 0.5, 0.5, 0.2618], ["Si", 0.75, 0.75, 0.2618], ["Si", 0.125, 0.375, 0.2181], ["Si", 0.375, 0.125, 0.2181], ["Si", 0.125, 0.875, 0.2181], ["Si", 0.375, 0.625, 0.2181], ["Si", 0.625, 0.375, 0.2181], ["Si", 0.875, 0.125, 0.2181], ["Si", 0.625, 0.875, 0.2181], ["Si", 0.875, 0.625, 0.2181], ["Si", 0.0, 0.25, 0.1745], ["Si", 0.25, 0.0, 0.1745], ["Si", 0.0, 0.75, 0.1745], ["Si", 0.25, 0.5, 0.1745], ["Si", 0.5, 0.25, 0.1745], ["Si", 0.75, 0.0, 0.1745], ["Si", 0.5, 0.75, 0.1745], ["Si", 0.75, 0.5, 0.1745], ["Si", 0.125, 0.125, 0.1309], ["Si", 0.375, 0.375, 0.1309], ["Si", 0.125, 0.625, 0.1309], ["Si", 0.375, 0.875, 0.1309], ["Si", 0.625, 0.125, 0.1309], ["Si", 0.875, 0.375, 0.1309], ["Si", 0.625, 0.625, 0.1309], ["Si", 0.875, 0.875, 0.1309], ["Si", 0.0005, 0.0005, 0.0872], ["Si", 0.2523, 0.2487, 0.0861], ["Si", 0.0007, 0.5023, 0.0886], ["Si", 0.2528, 0.7478, 0.0882], ["Si", 0.4995, 0.0001, 0.0863], ["Si", 0.7529, 0.2478, 0.0874], ["Si", 0.5026, 0.4973, 0.0865], ["Si", 0.7503, 0.7498, 0.0869], ["Si", 0.1302, 0.3836, 0.0454], ["Si", 0.3757, 0.1254, 0.0404], ["Si", 0.1281, 0.876, 0.0456], ["Si", 0.3804, 0.6263, 0.0438], ["Si", 0.6285, 0.3706, 0.0433], ["Si", 0.8799, 0.1246, 0.0421], ["Si", 0.6276, 0.8741, 0.0429], ["Si", 0.8765, 0.625, 0.0439], ["Si", 0.9913, 0.2764, 0.0039], ["Si", 0.2751, 0.9687, 0.0008], ["Si", 0.0197, 0.7386, 0.0027], ["Si", 0.2313, 0.53, 0.0017], ["Si", 0.5259, 0.2278, 0.9987], ["Si", 0.7317, 0.0199, 0.9996], ["Si", 0.4866, 0.7642, 0.9989], ["Si", 0.7774, 0.4731, 0.002], ["O", 0.0162, 0.0366, 0.481], ["O", 0.2917, 0.4126, 0.6633], ["O", 0.8291, 0.6372, 0.555], ["La", 0.9904, 0.0042, 0.9238], ["O", 0.2206, 0.2767, 0.8925], ["O", 0.9808, 0.2081, 0.8895], ["Si", 0.9967, 0.197, 0.6069], ["La", 0.2586, 0.5159, 0.7829], ["O", 0.3842, 0.8719, 0.9899], ["La", 0.1955, 0.0036, 0.5278], ["Si", 0.8286, 0.7524, 0.5245], ["O", 0.8599, 0.6446, 0.8792], ["La", 0.6103, 0.055, 0.8821], ["La", 0.2971, 0.2531, 0.6105], ["O", 0.1073, 0.112, 0.7948], ["O", 0.1694, 0.9827, 0.8715], ["O", 0.8039, 0.4775, 0.7557], ["La", 0.6148, 0.389, 0.8095], ["Si", 0.3017, 0.5643, 0.6651], ["La", 0.9038, 0.9271, 0.6294], ["O", 0.6338, 0.1218, 0.555], ["O", 0.2808, 0.5572, 0.8591], ["O", 0.3069, 0.7991, 0.5586], ["La", 0.3007, 0.1648, 0.8307], ["O", 0.294, 0.2894, 0.7565], ["La", 0.6594, 0.6541, 0.6253], ["O", 0.7052, 0.2166, 0.4759], ["O", 0.0357, 0.4327, 0.9124], ["O", 0.8531, 0.9011, 0.442], ["O", 0.1114, 0.867, 0.655], ["O", 0.3322, 0.7409, 0.7904], ["Si", 0.5846, 0.054, 0.7739], ["O", 0.7802, 0.9704, 0.9532], ["La", 0.6711, 0.2776, 0.6127], ["O", 0.3532, 0.8649, 0.6819], ["O", 0.484, 0.283, 0.954], ["O", 0.0557, 0.4602, 0.7687], ["O", 0.5809, 0.8572, 0.6124], ["O", 0.4786, 0.2269, 0.6472], ["O", 0.2155, 0.9862, 0.9521], ["O", 0.3762, 0.3589, 0.4496], ["O", 0.8806, 0.9162, 0.7008], ["O", 0.29, 0.794, 0.9003], ["O", 0.8724, 0.3756, 0.4508], ["O", 0.6986, 0.361, 0.6911], ["Si", 0.7752, 0.4868, 0.7029], ["Si", 0.259, 0.6622, 0.5699], ["La", 0.7999, 0.7934, 0.8191], ["O", 0.8788, 0.3659, 0.9863], ["O", 0.6477, 0.841, 0.8765], ["O", 0.0707, 0.2287, 0.9619], ["Si", 0.2786, 0.9414, 0.9047], ["O", 0.1751, 0.9701, 0.7276], ["La", 0.9984, 0.7194, 0.7049], ["O", 0.1154, 0.6434, 0.5516], ["O", 0.4418, 0.3105, 0.8406], ["O", 0.7094, 0.2342, 0.8639], ["O", 0.9229, 0.2604, 0.7523], ["O", 0.7276, 0.7404, 0.484], ["O", 0.3568, 0.8727, 0.4511], ["O", 0.9707, 0.151, 0.6559], ["La", 0.8228, 0.0936, 0.5245], ["La", 0.818, 0.4301, 0.8935], ["O", 0.4982, 0.3852, 0.5586], ["O", 0.0865, 0.3155, 0.6051], ["La", 0.7943, 0.1089, 0.7121], ["O", 0.19, 0.7201, 0.476], ["O", 0.8779, 0.3783, 0.8229], ["O", 0.913, 0.5046, 0.6828], ["O", 0.5402, 0.7132, 0.9548], ["La", 0.415, 0.4172, 0.9033], ["O", 0.9657, 0.7615, 0.5008], ["Si", 0.0747, 0.6614, 0.5017], ["O", 0.9988, 0.7724, 0.7805], ["Si", 0.0863, 0.2925, 0.9125], ["O", 0.2579, 0.0789, 0.6594], ["O", 0.2429, 0.6208, 0.6198], ["O", 0.7959, 0.8829, 0.5474], ["Si", 0.9233, 0.4, 0.7738], ["O", 0.6919, 0.6105, 0.699], ["O", 0.049, 0.078, 0.5781], ["La", 0.4741, 0.7168, 0.8521], ["O", 0.3597, 0.0921, 0.5587], ["O", 0.5462, 0.6405, 0.5578], ["O", 0.4495, 0.5897, 0.6685], ["O", 0.2265, 0.6153, 0.7066], ["O", 0.6266, 0.1202, 0.9855], ["La", 0.749, 0.7433, 0.9329], ["O", 0.1237, 0.6343, 0.9896], ["La", 0.9491, 0.5217, 0.6059], ["Si", 0.4775, 0.5222, 0.5381], ["O", 0.8694, 0.2303, 0.5812], ["O", 0.8914, 0.7189, 0.637], ["O", 0.2712, 0.5004, 0.9531], ["O", 0.7242, 0.023, 0.7934], ["O", 0.3303, 0.5526, 0.5437], ["O", 0.8938, 0.9593, 0.8633], ["O", 0.4848, 0.0366, 0.812], ["La", 0.487, 0.7236, 0.7346], ["O", 0.2554, 0.1772, 0.4817], ["O", 0.7104, 0.0818, 0.6492], ["O", 0.0353, 0.5311, 0.481], ["O", 0.9782, 0.7898, 0.9557], ["O", 0.735, 0.5294, 0.9566], ["La", 0.4949, 0.2043, 0.5098], ["O", 0.6092, 0.7317, 0.795], ["O", 0.5928, 0.1982, 0.7569], ["O", 0.7526, 0.4701, 0.6123], ["O", 0.5299, 0.002, 0.481], ["O", 0.5885, 0.5185, 0.8674], ["O", 0.4686, 0.5047, 0.7634], ["La", 0.1323, 0.1942, 0.7259], ["La", 0.1617, 0.886, 0.7959], ["La", 0.1367, 0.6257, 0.9051], ["O", 0.5129, 0.5161, 0.4862], ["La", 0.4703, 0.3539, 0.7095], ["O", 0.5677, 0.9695, 0.7306], ["Si", 0.2234, 0.9388, 0.6786], ["La", 0.5264, 0.8644, 0.5459], ["O", 0.3998, 0.0202, 0.8948], ["La", 0.5019, 0.0084, 0.658], ["La", 0.8973, 0.1476, 0.8238]]}, "definitions": "The barrier for holes is the channel's valence edge less the insulator's, and that for electrons is the insulator's conduction edge less the channel's. By our own rule, the glass's valence edge passes over one filled level for every 20 anions, which in oxides usually puts it 0.2 to 0.7 eV under the highest, and with nitrogen can put it further. Its conduction edge passes over up to as many empty levels that are spread over fewer than ten atoms.", "run_times": ["r²SCAN and HSE06 on the channel's crystal in our DFT code (8 atoms): 26 s on 16 vCPUs (Intel Xeon).", "melt, quench and vibrations of the glass with PET-MAD, 6 runs (98 atoms): 1,743 to 2,119 s each on 4 vCPUs (AMD EPYC).", "r²SCAN relaxation of the glass in our DFT code, 6 runs (98 atoms): 202 to 848 s each on 16 vCPUs (AMD EPYC, Intel Xeon).", "levels of the glass in our DFT code, once with HSE06 and twice with dielectric-dependent PBE0, 6 runs (98 atoms): 207 to 514 s each on 16 vCPUs (AMD EPYC).", "melt and quench of the insulator on the channel with PET-MAD, 10 runs (210 atoms): 507 to 1,157 s each on 16 vCPUs (AMD EPYC, Intel Xeon).", "r²SCAN relaxation of the stack in our DFT code, 10 runs (210 atoms): 143 to 371 s each on 16 vCPUs (AMD EPYC, Intel Xeon)."]}